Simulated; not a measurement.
{"formula": "Mn3Rh3Pt2", "space_group": "Cmmm", "property": "relaxed structure and formation energy", "method": {"name": "r²SCAN", "program": "dft", "known_error": "On magnetic metals in our tests, it missed measured formation enthalpies by 0.08 eV per atom and volumes by 2% on average. Its competing phases and elements may have used any of our builds. Put on one zero, their energies agreed within 0.13 meV per atom in nine of ten, but about one magnetic run in fifty ended in another state."}, "notes": ["A learned potential took the relaxation's first steps, and DFT finished it. No distortion of lower symmetry was looked for, except any that an order of spins or orbitals brings, so the crystal may be unstable against one.", "The values with spin–orbit coupling rest on a further run, with no atom moved and the spins started along c. All the others leave it out.", "The hull is built from a list of measured and predicted phases of these elements, in the same method. Most of those were relaxed by a learned potential and then loosely by DFT, which in a few left the potential's cell as it was.", "In our tests the cohesive energies of 22 transition metals missed by 0.4 eV per atom on average, and a compound carries its elements' errors in proportion.", "The states at the Fermi level are averaged over about 0.1 eV.", "A label such as Mn1 counts that element's sites, in the structure's order.", "The formation energy is relative to antiferromagnetic δ-Mn (lower in r²SCAN than its usual form), fcc Rh and fcc Pt.", "Our list of phases has no other structure of this formula, so none was compared.", "A non-collinear magnetic order, of which none was calculated, may be lower.", "r²SCAN can give a metal moments that are too large, or that the real one lacks, and can choose the wrong order.", "r²SCAN's large moments on Mn made several metals' volumes over 5% too large in our tests."], "structure": {"cell": {"a": 7.474, "b": 7.811, "c": 3.89}, "sites": [["Mn", "2a", 0, 0, 0], ["Mn", "4j", 0, 0.2584, 0.5], ["Rh", "2b", 0.5, 0, 0], ["Rh", "4h", 0.2432, 0, 0.5], ["Pt", "4e", 0.25, 0.25, 0]], "relaxed_in": "r²SCAN", "before_relaxation": {"source": "a calculated one from the Open Quantum Materials Database", "space_group": "Cmmm", "cell": {"a": 7.289, "b": 7.939, "c": 3.961}, "sites": [["Mn", "2a", 0, 0, 0], ["Mn", "4j", 0, 0.2752, 0.5], ["Rh", "2b", 0.5, 0, 0], ["Rh", "4h", 0.2255, 0, 0.5], ["Pt", "4e", 0.25, 0.25, 0]]}}, "values": {"formation_energy_eV_per_atom": -0.447, "energy_above_hull_meV_per_atom": 49, "cohesive_energy_eV_per_atom": 5.12, "band_gap_eV": 0.0, "states_at_fermi_level_per_eV_per_atom": 0.71, "unenhanced_sommerfeld_coefficient_mJ_per_K2_per_mol_of_atoms": 1.67, "density_g_per_cm3": 12.63, "volume_Å3_per_atom": 14.2, "magnetic_order": "antiferromagnetic", "kind_of_order_is_decided_in_this_method": true, "net_moment_μB_per_formula_unit": 0.0, "formation_energy_with_spin_orbit_eV_per_atom": -0.441, "band_gap_with_spin_orbit_eV": 0.0, "states_at_fermi_level_with_spin_orbit_per_eV_per_atom": 0.72, "dimensions_of_bonding": 3, "is_polar": false, "nearest_neighbours_Å": {"Mn–Rh": 2.66, "Mn–Pt": 2.7, "Rh–Pt": 2.7}, "neighbours": {"Mn1": "4 Rh at 2.66 Å, 4 Pt at 2.70 Å and 4 Mn at 2.80 Å [cuboctahedron]", "Mn2": "6 Rh (2 at 2.69, 2 at 2.71 and 2 at 2.72 Å), 4 Pt at 2.70 Å and 2 Mn at 2.80 Å [cuboctahedron]", "Rh1": "4 Pt at 2.70 Å, 4 Mn at 2.71 Å and 4 Rh at 2.73 Å [cuboctahedron]", "Rh2": "6 Mn (2 at 2.66, 2 at 2.69 and 2 at 2.72 Å), 2 Rh at 2.73 Å and 4 Pt at 2.76 Å [cuboctahedron]", "Pt": "6 Mn at 2.70 Å and 6 Rh (2 at 2.70 and 4 at 2.76 Å) [cuboctahedron]"}, "shortest_distances_of_other_pairs_Å": {"Pt–Pt": 3.74}, "lowest_mixture_of_other_formulas": [{"formula": "MnPt", "space_group": "P4/mmm", "share_of_atoms": 0.444, "formation_energy_eV_per_atom": -0.76, "structure_is_from": "the Materials Project"}, {"formula": "MnRh7", "space_group": "Fm-3m", "share_of_atoms": 0.333, "formation_energy_eV_per_atom": -0.129, "structure_is_by_analogy": true}, {"formula": "Mn4Rh3Pt", "space_group": "R-3m", "share_of_atoms": 0.222, "formation_energy_eV_per_atom": -0.518, "structure_is_by_analogy": true}], "energy_above_that_mixture_meV_per_atom": 49}, "run_times": {"relaxation_and_ground_state": ["The learned potential PET-OMat, first guess at the structure, which DFT may not use (8 atoms): 9 s on 4 vCPUs (AMD EPYC).", "r²SCAN single point, 7 runs (8 atoms, spin-polarised): from 11 s (72 k-points) to 30 s (300 k-points, light settings) on 4 vCPUs (Intel Xeon), summing to 2.4 min.", "r²SCAN single point, 14 runs (spin-polarised): from 7 s (16 atoms, 160 k-points, light settings) to 79 s (16 atoms, 480 k-points) on 16 vCPUs, summing to 5.9 min.", "r²SCAN relaxation, 7 runs (spin-polarised): from 8 s (8 atoms, 336 k-points, 6 steps) to 72 s (16 atoms, 480 k-points, 4 steps) on 16 vCPUs, summing to 3.6 min.", "r²SCAN single point with band energies (16 atoms, 480 k-points, bands at 271 k-points, spin-polarised): 55 s on 16 vCPUs (AMD EPYC).", "r²SCAN single point with density of states (16 atoms, 96 k-points, 768-point k-mesh for the density of states, spin-polarised): 24 s on 16 vCPUs (AMD EPYC).", "r²SCAN+SOC single point with density of states (16 atoms, 96 k-points, 768-point k-mesh for the density of states): 3.3 min on 16 vCPUs (Intel Xeon).", "Together these used 3.9 vCPU-hours."]}}